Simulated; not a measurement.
{"formula": "La6Mg5Bi", "space_group": "Cmmm", "property": "relaxed structure and formation energy", "method": {"name": "r²SCAN", "program": "our DFT code", "known_error": "On alloys and other crystals with few anions or none in our tests, it missed measured formation enthalpies by 0.05 eV per atom and volumes by 1.5% on average. Its competing phases and elements may have used any of our builds. Put on one zero, their energies agreed within 0.13 meV per atom in nine of ten, but about one magnetic run in fifty ended in another state."}, "notes": ["A learned potential took the relaxation's first steps, and DFT finished it. No distortion of lower symmetry was looked for, except any that an order of spins or orbitals brings, so the crystal may be unstable against one.", "The values with spin–orbit coupling rest on a further run, with no atom moved. All the others leave it out.", "The hull is built from a list of measured and predicted phases of these elements, in the same method. Most of those were relaxed by a learned potential and then loosely by DFT, which in a few left the potential's cell as it was.", "Without spin–orbit coupling, which lowers free atoms of Tl, Pb, Bi and Po, the cohesive energy is too high.", "The states at the Fermi level are averaged over about 0.1 eV.", "A label such as La1 counts that element's sites, in the structure's order.", "The formation energy is relative to double hcp La, hcp Mg and rhombohedral Bi.", "Our list of phases has no other structure of this formula, so none was compared."], "structure": {"cell": {"a": 5.666, "b": 17.094, "c": 7.846}, "sites": [["La", "4k", 0, 0, 0.2533], ["La", "8n", 0, 0.3333, 0.2422], ["Mg", "2b", 0.5, 0, 0], ["Mg", "4i", 0, 0.1636, 0], ["Mg", "4j", 0, 0.1776, 0.5], ["Bi", "2c", 0.5, 0, 0.5]], "relaxed_in": "r²SCAN", "before_relaxation": {"source": "a calculated one from the Alexandria database", "space_group": "Cmmm", "cell": {"a": 5.645, "b": 17.02, "c": 7.84}, "sites": [["La", "4k", 0, 0, 0.2526], ["La", "8n", 0, 0.3334, 0.2433], ["Mg", "2b", 0.5, 0, 0], ["Mg", "4i", 0, 0.1641, 0], ["Mg", "4j", 0, 0.1761, 0.5], ["Bi", "2c", 0.5, 0, 0.5]]}}, "values": {"formation_energy_eV_per_atom": -0.279, "energy_above_hull_meV_per_atom": 51, "cohesive_energy_eV_per_atom": 3.15, "band_gap_eV": 0.0, "states_at_fermi_level_per_eV_per_atom": 0.77, "unenhanced_sommerfeld_coefficient_mJ_per_K2_per_mol_of_atoms": 1.82, "density_g_per_cm3": 5.09, "volume_Å3_per_atom": 31.66, "magnetic_order": "none", "formation_energy_with_spin_orbit_eV_per_atom": -0.275, "band_gap_with_spin_orbit_eV": 0.0, "states_at_fermi_level_with_spin_orbit_per_eV_per_atom": 0.78, "dimensions_of_bonding": 3, "is_polar": false, "nearest_neighbours_Å": {"La–Mg": 3.34, "La–Bi": 3.43}, "neighbours": {"La1": "6 Mg (2 at 3.43, 2 at 3.46 and 2 at 3.60 Å), 2 Bi at 3.43 Å and 6 La (1 at 3.87, 1 at 3.97 and 4 at 4.02 Å)", "La2": "7 Mg at 3.34 to 3.49 Å, 1 Bi at 3.49 Å and 6 La (1 at 3.80, 4 at 4.02 and 1 at 4.05 Å)", "Mg1": "8 La (4 at 3.42 and 4 at 3.46 Å)", "Mg2": "8 La (4 at 3.41, 2 at 3.43 and 2 at 3.47 Å)", "Mg3": "8 La (2 at 3.34, 4 at 3.49 and 2 at 3.60 Å)", "Bi": "8 La (4 at 3.43 and 4 at 3.49 Å)"}, "shortest_distances_of_other_pairs_Å": {"Mg–Mg": 3.76, "Mg–Bi": 3.92}, "lowest_mixture_of_other_formulas": [{"formula": "LaMg", "space_group": "Pm-3m", "share_of_atoms": 0.5, "formation_energy_eV_per_atom": -0.125, "structure_is_from": "the Materials Project"}, {"formula": "La2Bi", "space_group": "I4/mmm", "share_of_atoms": 0.25, "formation_energy_eV_per_atom": -0.917, "structure_is_from": "the Materials Project"}, {"formula": "LaMg2", "space_group": "Fd-3m", "share_of_atoms": 0.25, "formation_energy_eV_per_atom": -0.15, "structure_is_from": "the Materials Project"}], "energy_above_that_mixture_meV_per_atom": 51}, "repeats": [{"of": "relaxation and ground state", "report": ["VASP relaxed La₆Mg₅Bi again in r²SCAN, from our DFT code's structure but with its own starting spins, with VASP's own PAW files and energies of the elements. Our DFT code's values are in brackets.", "It has space group Cmmm, with a = 5.678 Å (5.666 Å), b = 17.117 Å (17.094 Å), c = 7.803 Å (7.846 Å), and no atom shifted by more than 0.004 Å within the cell.", "Formation energy: −0.280 eV per atom (−0.279).", "Volume: 31.60 Å³ per atom (31.66).", "Gap: 0.00 eV (0.00)."], "run_times": {"this_calculation": ["The learned potential PET-OMat, finite-difference Hessian to precondition DFT's relaxation (12 atoms): 10 s on 4 vCPUs (AMD EPYC)."]}}], "notes_on_the_results": {"notes": ["No lower state came from starting with parallel or opposed spins."]}, "run_times": {"relaxation_and_ground_state": ["The learned potential PET-MAD, first guess at the structure, which DFT may not use (12 atoms): 12 s on 4 vCPUs (AMD EPYC).", "Our DFT code, r²SCAN single point, 3 runs (12 atoms): from 16 s (120 k-points, light settings) to 38 s (24 k-points, spin-polarised) on 4 vCPUs (AMD EPYC), summing to 72 s.", "Our DFT code, r²SCAN single point, 10 runs: from 9 s to 31 s (both of those: 12 atoms, 120 k-points, spin-polarised, light settings) on 16 vCPUs (AMD EPYC), summing to 3.2 min.", "Our DFT code, r²SCAN relaxation (12 atoms, 120 k-points, 6 steps): 20 s on 16 vCPUs (AMD EPYC).", "Our DFT code, r²SCAN single point with band energies (12 atoms, 144 k-points, bands at 118 k-points): 21 s on 16 vCPUs (AMD EPYC).", "Our DFT code, r²SCAN single point with density of states (12 atoms, 48 k-points, 384-point k-mesh for the density of states): 12 s on 16 vCPUs (AMD EPYC).", "Our DFT code, r²SCAN+SOC single point with density of states (12 atoms, 48 k-points, 384-point k-mesh for the density of states): 52 s on 16 vCPUs (AMD EPYC).", "Together these used 85 vCPU-minutes."]}}